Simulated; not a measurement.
{"formula": "TaCoSn", "space_group": "F-43m", "property": "point defect", "of": {"defect": "As on Sn's site"}, "method": {"name": "r²SCAN supercell at one k-point, searched from several starting structures in PBEsol, corrected for its size, and set against HSE06's band edges", "program": "VASP 6.6.1, with our DFT code for the band edges and the permittivity, and pydefect 0.10.1 for the correction"}, "notes": ["Charges from +1 to −1 were calculated, in a supercell of 48 atoms whose images lie 10.3 Å apart. There, at one mean-value k-point, away from Γ, VASP relaxed ten defect structures with PBEsol, and then, with r²SCAN, the best at each charge that the defect held. A relaxation stops, often at its first step in the second functional, once it is predicted to gain under 4 meV more in the first or 8 meV in the second, and that gain is counted. One that runs out of steps may have up to 50 meV left. The size correction (after Kumagai and Oba) uses a static permittivity of 29.", "Only the nearest neighbours are listed, so longer bonds may be left out. HSE06 may make the gap of a non-magnetic compound of Co far too wide, as it does pyrite's by over 1 eV, so levels may lie nearer one edge or both than is given. The edges' error also passes into the formation energies of charged states, and of those with a shallow or localised carrier.", "The remaining notes are on the crystal's structure and ground state.", "In an intermetallic compound, boride, carbide or silicide of a transition metal, the gap in r²SCAN can be too wide as well as too narrow."], "caution": "Some of these results are doubtful; see the notes after them.", "values": {"host_band_gap_eV": 1.52, "stable_charges": [1, 0], "further_charges_may_be_stable": true, "transition_levels": [{"charges": "+1/0", "above_valence_band_eV": 1.51, "below_conduction_band_eV": 0.02, "kind": "shallow donor"}], "formation_energy_with_fermi_level_at_valence_band_top_eV": {"+1": -1.07, "0": 0.43}, "formation_energy_with_fermi_level_in_mid_gap_eV": -0.31, "growth_for_these_energies": {"favours_the_defect": "most", "chemical_potentials_from_elements_at_0_K_eV": {"As": -0.9, "Sn": -0.33}, "in_equilibrium_with": ["solid TaCo from the Materials Project", "solid TaAs from the Materials Project", "solid Ta₄Co₅As₅ from OQMD"]}}, "structure": {"cell": {"a": 5.919}, "sites": [["Ta", "4a", 0, 0, 0], ["Co", "4c", 0.25, 0.25, 0.25], ["Sn", "4b", 0.5, 0.5, 0.5]], "relaxed_in": "r²SCAN", "starting_structure": "a calculated one from the Materials Cloud three-dimensional crystals database, as copied in the data set Massive Atomic Diversity"}, "ground_state": {"method": "r²SCAN", "program": "our DFT code", "energy_above_hull_meV_per_atom": 0, "magnetic_order": "none"}, "notes_on_the_results": {"notes": ["Aligned by the mean electrostatic potential, HSE06's valence-band top lies 0.41 eV below r²SCAN's, and its conduction-band bottom 0.09 eV below r²SCAN's, whose gap is 1.20 eV with the supercell's settings. These values leave out spin–orbit coupling, which narrows the ground state's gap by 0.02 eV. Unless it is said below, a deep level stays put while those edges move, so its depth changes by that edge's shift.", "The level (+1/0) is shallow: no deeper state of its electron was found by a search that began in PBEsol, and a hydrogen-like model with a calculated band mass of 1.2 free-electron masses binds it by roughly 0.019 eV.", "At a charge of +1, it has 4 Co at 2.46 Å and 6 Ta at 2.93 Å, where Sn had 4 Co at 2.56 Å and 6 Ta at 2.96 Å.", "This method can miss carriers that trap themselves on low-spin Co in its oxides, so it may miss one on Co here, and a shallow level may in truth be deep. At a charge of −1 the extra electrons spread widely from each of the search's usual starting structures that settled in PBEsol, whose conduction band lies too low. So four distorted starting structures were relaxed again at a k-point where that band lies 0.24 eV higher. None gave a settled structure with those electrons localised in the gap. A DX centre isn't ruled out.", "With the Fermi level less than 1.07 eV above the valence-band top its energy is below zero, so it would form until it had pushed the Fermi level back."], "on_the_method": {"known_error": "Twenty donors' levels were 0.15 eV from measured ones on average, but the seven deeper than 0.1 eV were 0.4 off and the worst 1.4; formation energies were 0.5 eV off for Schottky and Frenkel pairs, nearly all in halides, and a like calculation of neutral oxygen vacancies was 0.8 eV off."}}, "run_times": {"this_property": ["Our DFT code, r²SCAN single point (3 atoms, 6×6×6 k-mesh): 5 s on 4 vCPUs (Intel Xeon).", "Our DFT code, HSE06 single point with band energies (3 atoms, 7×7×7 k-mesh, bands at 4 k-points): 23 s on 16 vCPUs (Intel Xeon).", "Our DFT code, r²SCAN single point with band energies (3 atoms, 7×7×7 k-mesh, bands at 4 k-points): 5 s on 4 vCPUs (Intel Xeon).", "Our DFT code, r²SCAN DFPT Γ-point phonons, permittivity and Born charges with their ground state (3 atoms, 7×7×7 k-mesh, further k-points of its own for the field's response): 10 s on 4 vCPUs (Intel Xeon).", "pydefect, finite-size charge corrections, 9 runs: 2 to 3 s each on 4 vCPUs (AMD EPYC), summing to 21 s.", "Its runs, timed or not, include those on the perfect crystal, and any on an element, but not those behind its hull of competing phases."]}}